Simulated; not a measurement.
{"formula": "Ti4Ir2N", "space_group": "Fd-3m", "property": "Mössbauer parameters", "of": {"nucleus": "193Ir"}, "method": {"name": "r²SCAN", "program": "our DFT code", "known_error": "In our tests its isomer shifts missed 7 measured ones by 0.12 mm/s on average, of a range of 2.5, but none was in an alloy."}, "notes": ["The parameters are for atoms at rest. They are calculated with harder PAW data than usual. Velocities are for the γ ray of 73 keV. The splitting has the sign of eQVzz, for the ground level's tabulated quadrupole moment Q of +751 mb (Stone, IAEA, INDC(NDS)-0833, 2021).", "The hyperfine field rests on the calculated magnetic order, leaves out its orbital and dipolar parts, which can be as large, and isn't given as a value. It has hardly been tested at this nucleus, and may be several times off.", "The isomer shift is against Ir metal, from the density at the nucleus by a straight line that is fitted to the measured shifts of 7 sites. So few sites make the known error itself unsure, and five of them are complex ions, which we calculated in salts of our own choice. We have compared this nucleus's splitting with measurement in only one oxide, where they agreed.", "Spin–orbit coupling is left out, which can move the gradients at and beside Ir. In our tests it moved some heavy elements' by next to nothing, and Bi's in Bi₂Se₃ by over half.", "The gradients are those of the magnetic state, whose order, uneven filling of the orbitals or slight distortion can give a site a gradient or an asymmetry that the structure's symmetry forbids.", "In our repeats, our DFT code's and VASP's largest splittings of this nucleus differed by over a quarter in 8 of 34 crystals."], "caution": "The crystal's structure or ground state is in some doubt; see the notes after the results.", "values": {"sites": {"Ir": {"isomer_shift_mm_per_s": 1.99, "contact_hyperfine_field_T": null}}}, "structure": {"origin_choice": 2, "cell": {"a": 11.602}, "sites": [["Ti", "16c", 0, 0, 0], ["Ti", "48f", 0.4431, 0.125, 0.125], ["Ir", "32e", 0.2132, 0.2132, 0.2132], ["N", "16d", 0.5, 0.5, 0.5]], "relaxed_in": "r²SCAN", "starting_structure": "a guess, made by putting other elements into another crystal's structure, and relaxing or resizing it with learned potentials"}, "ground_state": {"method": "r²SCAN", "program": "our DFT code", "energy_above_hull_meV_per_atom": 23, "magnetic_order": "ferromagnetic", "kind_of_order_is_decided_in_this_method": false}, "notes_on_the_results": {"notes": ["At Ir, a coarser mesh of k-points changes the quadrupole splitting by 0.02 mm/s.", "At Ir the calculation gives a contact hyperfine field of −4.3 T, counted as positive along the crystal's net spin moment.", "By Löwdin's projections, Ir's d orbitals hold 7.98 electrons, and dxy + dx²−y² − (dxz + dyz)/2 − dz² is +0.09, with z along the axis of Vzz. These counts move charge from anions to cations, so they compare only between sites with like neighbours, and to about 0.03 electron. A positive imbalance makes Vzz more positive, but uneven p orbitals, which aren't counted, often outweigh it.", "The remaining notes are on the crystal's structure and ground state.", "The magnetic order is undecided, since the lowest states are too close to rank with confidence. DFT often gives a metal weak moments that the real one lacks, so this one's may not be real."]}, "run_times": {"this_property": ["Our DFT code, r²SCAN single point with electric field gradients, 2 runs (28 atoms, spin-polarised, 800 eV cutoff): 68 s (5×5×5 k-mesh) and 3.7 min (7×7×7 k-mesh) on 16 vCPUs (Intel Xeon).", "Our DFT code, r²SCAN single point (28 atoms, 6×6×6 k-mesh, spin-polarised): 64 s on 16 vCPUs (Intel Xeon).", "Together these used 94 vCPU-minutes."]}}